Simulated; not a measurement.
{"formula": "CaZn3Si2", "space_group": "C2/m", "property": "optical response and colour of a metal", "method": {"name": "r²SCAN", "program": "dft", "known_error": "In our tests on 21 metals, its reflectance near 633 nm missed the measured one by 4 percentage points in the median, but by 19 to 28 in copper, TiN and AuAl₂, and in an earlier test by 38 in VN."}, "notes": ["The spectrum is that of independent particles, without local fields or spin–orbit coupling. The free electrons' damping isn't calculated, but taken as 0.1 eV. The transitions between bands are smeared by 0.1 eV, and their lifetimes, which would smooth peaks and dips, are left out.", "A reflectance is a flat surface's at normal incidence, and the colour is that of its mirror reflection in daylight. They and ε are means over polarisations. The film is free-standing and has that mean ε, and the sunlight is AM1.5G. The sphere is far smaller than the wavelength, and a value for a range is a mean over photon energy.", "The lowest plasmon is taken as the first energy at which ε₁ rises through zero with an ε₂ under 2, or under 5 if that zero is sharp. The strongest peak of energy loss can lie far higher. Over 8 eV ε₁ often grazes zero, so the plasmon can be many eV wide, and another zero could have counted. Its energy hasn't been tested against measurement."], "structure": {"cell": {"a": 15.694, "b": 4.078, "c": 7.274, "beta": 113.46}, "sites": [["Ca", "4i", 0.1467, 0, 0.0705], ["Zn", "4i", 0.0431, 0, 0.385], ["Zn", "4i", 0.326, 0, 0.5692], ["Zn", "4i", 0.3823, 0, 0.2759], ["Si", "4i", 0.2002, 0, 0.6864], ["Si", "4i", 0.4895, 0, 0.8298]], "relaxed_in": "r²SCAN", "starting_structure": "a calculated one from the Alexandria database"}, "values": {"unscreened_plasma_energy_of_free_electrons_eV": 3.02, "least_unscreened_plasma_energy_over_polarisations_eV": 2.51, "polarisation_of_plasmon_and_onset": "in the direction in which the crystal conducts best", "lowest_plasmon_eV": 14.32, "interband_onset_eV": null, "reflectance_percent": {"450 nm": 56, "550 nm": 54, "633 nm": 53, "650 nm": 53}, "permittivity_at_633_nm": {"ε1": 11, "ε2": 25}, "interband_ε2": {"0.5 eV": 35, "0.75 eV": 30, "1 eV": 23, "1.25 eV": 24, "1.5 eV": 23, "2 eV": 26, "3 eV": 25, "5 eV": 7.2}, "colour_CIELAB": {"L*": 79, "a*": 0, "b*": -2, "C*": 2}, "sunlight_absorbed_by_an_opaque_piece_percent": 46, "daylight_through_a_10_nm_film_percent": 17, "width_of_hyperbolic_range_eV": 0.0, "absorption_of_a_small_sphere_in_water_um2_per_um3": {"400 to 700 nm": 9.1, "700 to 1350 nm": 4.1}, "mean_interband_ε2_from_800_to_2500_nm": 26}, "ground_state": {"method": "r²SCAN", "program": "dft", "energy_above_hull_meV_per_atom": 99, "magnetic_order": "none"}, "notes_on_the_results": {"notes": ["The free electrons' plasma energy is 3.02 eV (3.4 along b, 3.1 at 21° from c and 2.5 at 45° from a). The plasmon is given for light polarised in the direction in which the crystal conducts best. That polarisation's ε₁ first rises through zero at 0.86 eV, but with an ε₂ of 24 that is too damped to count as a plasmon. The lowest zero that is sharp, or has little loss, is the plasmon at 14.32 eV.", "For light polarised in the direction in which the crystal conducts best, the ε₂ of the transitions between bands is already over 1 at 0.3 eV, the lowest energy that is looked at, so no onset is given. A clear window, in which it stays under 1 just above the plasmon, is looked for only where the plasmon lies under 5 eV.", "At 633 nm, depending on the polarisation, the reflectance runs from 50 to 55%, a contrast of 5 points.", "The absorption of a small sphere of it in water has no strong, clear peak between 0.5 and 5 eV, but rises to 59 μm² per μm³ by 5 eV. The sphere's plasmon needs ε₁ near −3.5 and a small ε₂.", "From 0.3 eV, the lowest energy that is looked at, to 0.85 eV, ε₁ is negative for one polarisation and positive for another, and that is the widest of several such stretches. But to count as hyperbolic it has to be larger in size than ε₂ in both, and no such range is 0.05 eV wide. Within that stretch it comes nearest at 0.52 eV, where ε is −15 + 38i along b and 19 + 47i nearly perpendicular to the bc plane."]}, "run_times": {"this_property": ["r²SCAN single point with independent-particle optics (12 atoms, 288 k-points, 144-point k-mesh for the optics, 128 bands, k·p interpolation between the k-points): 47 s on 16 vCPUs (Intel Xeon)."]}}